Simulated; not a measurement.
{"formula": "Na2SrPbCl6", "space_group": "R3", "property": "refractive index and optical absorption", "method": {"name": "r²SCAN+rVV10 by independent particles, moved to HSE06's gap, without excitons, local fields, phonons or spin–orbit coupling", "program": "dft", "known_error": "In our tests on 54 crystals with direct gaps over 1.2 eV, it missed the refractive index measured below the gap by 3% on average, while Abbe numbers were about a quarter too high, and absorption near the edge was often only half the measured."}, "notes": ["If p, d or f levels of Pb form a band edge, spin–orbit coupling mixes them, which can shrink the spread between polarisations.", "The onsets share the error of HSE06's gap. In our tests on ten halides of Tl or Pb, HSE06 without spin–orbit coupling missed the measured gap by 0.3 eV on average, either way.", "In our tests on five halides of Tl or Pb, HSE06's gap with the coupling was 0.4 to 1.0 eV narrower than the measured one.", "Coordinates of k are in the reciprocal axes of the conventional cell.", "The remaining notes are on the crystal's structure and ground state.", "Without spin–orbit coupling, the gap in r²SCAN+rVV10 of a halide of Tl or Pb is typically about 10% too narrow.", "With spin–orbit coupling a gap in r²SCAN+rVV10 is usually too narrow, so it needn't be nearer the real one than the gap without."], "caution": "Some of these results are doubtful; see the notes after them.", "values": {"refractive_index_at_long_wavelengths": 1.75, "electronic_permittivity": 3.06, "refractive_index_at_589_nm": 1.78, "refractive_index_at_589_nm_by_polarisation": {"across c": 1.79, "along c": 1.77}, "birefringence_at_long_wavelengths": 0.02, "birefringence_at_589_nm": 0.022, "abbe_number": 30, "onset_of_direct_absorption_at_1_per_μm_eV": 5.31, "onset_above_band_gap_eV": 0.01, "onset_of_direct_absorption_at_10_per_μm_eV": 5.62, "direct_absorption_at_589_nm_per_μm": 0, "efficiency_of_an_ideal_solar_cell_0.5_μm_thick_by_direct_absorption_percent": 0.0}, "structure": {"cell": {"a": 7.16, "c": 18.782}, "sites": [["Na", "3a", 0, 0, 0], ["Na", "3a", 0, 0, 0.4998], ["Sr", "3a", 0, 0, 0.2036], ["Pb", "3a", 0, 0, 0.7036], ["Cl", "9b", 0.0208, 0.7122, 0.5989], ["Cl", "9b", 0.0259, 0.3113, 0.0979]], "relaxed_in": "r²SCAN+rVV10", "starting_structure": "a calculated one from the Alexandria database"}, "ground_state": {"method": "r²SCAN+rVV10", "program": "dft", "energy_above_hull_meV_per_atom": 50, "magnetic_order": "none"}, "notes_on_the_results": {"notes": ["Every transition is moved up by 0.63 eV, which makes the least direct gap 5.30 eV, as in HSE06. That is also its band gap.", "The transition across r²SCAN+rVV10's least direct gap, at the zone-boundary point k = (0, 0, 1.5), is allowed: its Kane energy 2|p|²/m is 1.15 eV, as a mean over polarisations (0.00 across c and 3.4 along c).", "Some polarisation reaches 1 per μm at 5.30 eV, and at 5.55 eV all of them do, a spread of 0.25 eV. By axis, it is first reached at 5.55 eV across c and 5.30 eV along c.", "Up to 12 eV, the mean ε₂, smoothed by 0.1 eV, has 5 peaks, of which the lowest in energy and the most prominent are 4.5 at 6.1 eV, 5.1 at 7.1 eV, 2.3 at 8.6 eV and 3.8 at 10.1 eV.", "Spin–orbit coupling, which is left out, narrows the least direct gap by 0.66 eV, and may move the onsets by as much."]}, "run_times": {"this_property": ["HSE06 single point with band energies (10 atoms, 25 k-points, bands at 4 k-points): 16 s on 16 vCPUs (AMD EPYC).", "r²SCAN+rVV10 single point with independent-particle optics (10 atoms, 4×4×4 k-mesh, 97 bands, k·p interpolation between the k-points): 77 s on 4 vCPUs (Intel Xeon).", "r²SCAN+rVV10 single point with independent-particle optics (10 atoms, 4×4×4 k-mesh, 1 k-point for the optics, 33 empty bands): 75 s on 4 vCPUs (Intel Xeon).", "Together these used 14 vCPU-minutes."]}}